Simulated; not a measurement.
{"formula": "CsPaI6", "space_group": "R-3m", "property": "effective masses", "method": {"name": "r²SCAN+rVV10 without spin–orbit coupling or phonons, as the bare bands' conductivity masses, averaged over each edge's carriers at 300 K", "program": "The DFT code and BoltzTraP2 26.3.1"}, "notes": ["A carrier's mass is the harmonic mean over directions.", "The distance to the next band is the least at one k-point, among the states within 0.1 eV of the edge.", "A density-of-states mass gives the effective density of states at 300 K, and can lie under the conductivity mass where a band isn't parabolic.", "Values are capped at 50 mₑ. A heavier mass is only rough, and the interpolation's noise can make it far too light.", "In reality an actinide's 5f bands are much changed by spin–orbit coupling and by correlation, which are left out, so the figures for any edge that is made of them are only a rough guide.", "Coordinates of k are in the reciprocal axes of the conventional cell.", "The remaining notes are on the crystal's structure and ground state.", "Few compounds of Pa have been made, so a missing competing phase is likelier than usual.", "Where empty 5f levels set the gap, that in r²SCAN+rVV10 can be far narrower than a hybrid functional's, and we haven't tested it against measurement.", "With spin–orbit coupling a gap in r²SCAN+rVV10 is usually too narrow, so it needn't be nearer the real one than the gap without."], "caution": "Some of these results are doubtful; see the notes after them.", "structure": {"cell": {"a": 11.3, "c": 10.281}, "sites": [["Cs", "3a", 0, 0, 0], ["Pa", "3b", 0, 0, 0.5], ["I", "18h", 0.1224, 0.8776, 0.6647]], "relaxed_in": "r²SCAN+rVV10", "starting_structure": "a calculated one from the Alexandria database"}, "values": {"electron_mass_mₑ": "over 50", "electron_masses_by_direction_mₑ": {"in the ab plane": "over 50", "along c": "over 50"}, "electron_density_of_states_mass_mₑ": 29, "effective_density_of_conduction_states_at_300_K_per_cm3": 3.8e+21, "conduction_bottom_at": "zone-boundary point k = (0, 1, 0.5)", "distance_to_the_next_conduction_band_eV": 0.15, "hole_mass_mₑ": 0.89, "hole_masses_by_direction_mₑ": {"in the ab plane": 0.71, "along c": 1.8}, "hole_density_of_states_mass_mₑ": 0.93, "effective_density_of_valence_states_at_300_K_per_cm3": 2.3e+19, "valence_top_at": "Γ", "distance_to_the_next_valence_band_eV": 0.7}, "ground_state": {"method": "r²SCAN+rVV10", "program": "dft", "energy_above_hull_meV_per_atom": 0, "magnetic_order": "none"}, "notes_on_the_results": {"notes": ["Electrons, whose edge lies at the zone-boundary point k = (0, 1, 0.5): 970 mₑ in the ab plane and 890 along c, with a harmonic mean of 940. Their density-of-states mass, with all bands and valleys, is 28.6 mₑ. At the edge's own wavevector, the next band lies 0.26 eV higher. Among the states within 0.1 eV of the edge, that vertical distance falls to about 0.15 eV.", "HSE06 puts the conduction bottom near k = (0, 0.08, 0.67), so the electrons' masses may differ from these.", "With spin–orbit coupling the conduction bottom is at Γ, so the electrons' masses may differ from these.", "The remaining notes are on the crystal's structure and ground state.", "The crystal's relaxation began in space group C2/m with 8 atoms in the primitive cell, and ended within 0.03 Å of the higher symmetry of space group R-3m."], "on_the_method": {"known_error": "We have no test on bands as narrow as its electrons', whose masses depend strongly on the functional, and whose real carriers often hop as small polarons."}}, "run_times": {"this_property": ["r²SCAN+rVV10 single point with band energies, 5 runs (8 atoms, 3×3×3 k-mesh): from 9 s (bands at 46 k-points) to 40 s (bands at 320 k-points) on 16 vCPUs (Intel Xeon), summing to 1.9 min.", "BoltzTraP2, band interpolation and Boltzmann transport (8 atoms, 8 bands, 324 irreducible k-points): 7 s on 4 vCPUs (AMD EPYC).", "Together these used 32 vCPU-minutes."]}}